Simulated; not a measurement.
{"formula": "Mg6Ni5", "space_group": "Immm", "property": "Bader charges", "method": {"name": "r²SCAN, with Bader's analysis of the density", "program": "our DFT code", "known_error": "In our tests on over 100 crystals, our DFT code's and VASP's mean charges of an element differed by 0.01 e in the median, and by about 0.3 e at most, in perchlorates, where our DFT code's match a calculation with all the electrons."}, "notes": ["Sites are numbered by element in the order of the structure's list, and are given only where an element's atoms differ by 0.05 e or more.", "A Bader charge is not an oxidation state: in a salt it's usually smaller, and in an alloy it also counts how the atoms share the space.", "Our own script averages the atoms' charges, and gives any maximum of the density on a bond between two like atoms of a non-metal or metalloid to those atoms.", "Electrons between the atoms, as in an electride, count as an atom's unless the density has a maximum there."], "structure": {"cell": {"a": 4.305, "b": 5.912, "c": 12.91}, "sites": [["Mg", "4g", 0, 0.2574, 0], ["Mg", "8l", 0, 0.2457, 0.3352], ["Ni", "2b", 0, 0.5, 0.5], ["Ni", "4i", 0, 0, 0.1626], ["Ni", "4j", 0.5, 0, 0.3255]], "relaxed_in": "r²SCAN", "starting_structure": "a calculated one from the Alexandria database"}, "values": {"mean_charges_e": {"Mg": 1.52, "Ni": -1.82}, "charges_of_unlike_sites_e": {"Ni1": -1.85, "Ni2": -1.6, "Ni3": -2.04}, "mean_basin_volumes_Å3": {"Mg": 6.1, "Ni": 25.6}}, "ground_state": {"method": "r²SCAN", "program": "our DFT code", "energy_above_hull_meV_per_atom": 89, "magnetic_order": "none"}, "run_times": {"this_property": ["Our DFT code, r²SCAN single point with Bader charges (11 atoms, 540 k-points): 70 s on 4 vCPUs (Intel Xeon)."]}}